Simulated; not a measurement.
{"material": "amorphous Si₂N₂O", "defect": "holes trapped by the film itself, singly and as a closed-shell pair", "method": "These results are calculated by density functional theory, in the hybrid HSE06 unless a key names another functional. The film is modelled by 6 periodic cells, with no surface, which were chosen from 32 for a low energy, a wide gap and few dangling bonds. First the learned potential PET-MAD-S 1.6 quenched 1 from the melt at about 60 K/ps, with springs to keep hot anions from pairing; learned NEP potentials quenched 5 from the melt at about 4 K/ps and a chosen density, with springs against gas molecules, and the learned PET-MAD-S 1.6 annealed those. r²SCAN then aged each by keeping whichever of over 100 local disturbances lowered it, and r²SCAN+rVV10 relaxed it to zero stress. Plain r²SCAN then relaxed its atoms once more. Each site is one cell, with the deepest trap that was found in it at each charge. A pair can lie elsewhere than a single carrier, or switch several bonds, so U needn't be one trap's. Our plane-wave PAW DFT code relaxed each charge at fixed volume and spin, first in r²SCAN (500 eV) from distorted starts and from the neighbouring charges' structures, and then in HSE06 (450 eV) from the best of those, at the k-point (¼, ¼, ¼), with Γ too for the band edges. Spin–orbit coupling and zero-point motion are left out. Charged cells have Kumagai and Oba's correction, and vertical levels that of Gake et al., both in our own code, with the film's dielectric constants from perturbation theory in r²SCAN, at Γ in one to three of its cells.", "known_error": "In our tests, mostly on vacancies, H and main-group guests in oxides and nitrides, a site's thermodynamic level in HSE06 moved by 0.05 eV in VASP at the same structures (root mean square), by 0.2 in a cell four times as large, and by 0.2 with 60% more starts, which moved a mean of six sites by 0.1. Most hardly moved, and a few by 1 eV or more. Those starts moved HSE06's vertical levels by 0.4 eV, and formation energies in both HSE06 and r²SCAN by 0.2, apart from two sites in Si₃N₄. Where we compared them, HSE06's gaps of such cells lay from about 1.5 eV under measured ones (SiO₂ and AlN) to about 1 over (Nb₂O₅), so whether a level near an edge is in a real film's gap isn't settled.", "check_against_measurements": "We found no measured level of an identified defect in an amorphous nitride. In HSE06, eleven vertical levels in amorphous oxides were 0.9 eV from measured absorption, photoemission and detrapping energies (root mean square), which misses our bar of 0.6, though an absorption also has the attraction that these leave out. The error in a change was 1.2 eV, against 2.1 for predicting none. HSE06's thermodynamic levels in two silicate glasses failed against redox potentials in melts: under 80% of pairs were in order, and changes were worse than predicting none. A melt compensates each charge and these cells don't, and the errors follow the defect's charge, by about 1 eV for each unit.", "definitions": "A level is the Fermi level at which two relaxed charges are equal in energy, whatever barrier lies between them. A vertical level keeps the atoms of its first charge, and has no attraction between electron and hole. Each method's edges are its own highest filled and lowest empty levels of the same cell with nothing added. They can be tail states, and they and the film's own traps can lie on the miscoordinated atoms that a fast quench leaves. U is the level at which a charge gains an electron less that at which it loses one. A carrier counts as spread if under about half of it lies in a sphere of 15 atoms' volume. So small a cell can't hold a shallow, hydrogen-like state. A state with no unpaired electron is spin-restricted. Each method has its own state of each charge, which is the lowest that it found, except that one with a spread carrier has to be 0.7 eV lower to count. Charges that weren't tried can be lower, as the film itself can trap further carriers. A bond is any contact within 0.45 Å of the covalent radii's sum that no third atom bridges at over 80°. An atom's spin or share is that in its Voronoi cell.", "charges_tried": ["+2", "+1", "0"], "site": "4 of 6", "the_host_cells_atoms_by_number_of_bonds_in_r2scan": {"N": {"2": 1, "3": 42, "4": 1}, "O": {"2": 21, "3": 1}, "Si": {"4": 43, "5": 1}}, "structure_before_relaxing_made_from_the_r2scan_host": {"lattice_angstrom": [[10.914, -0.054, 0.13], [-0.053, 10.966, 0.241], [0.13, 0.241, 10.804]], "positions_angstrom": {"N1": [7.07, 7.89, 7.65], "N2": [8.35, 8.56, 3.06], "N3": [9.15, 5.31, 3.82], "N4": [4.66, 2.95, 1.29], "N5": [0.16, 7.31, 9.92], "N6": [0.18, 7.77, 3.77], "N7": [9.4, 1.36, 2.13], "N8": [4.72, 7.59, 9.45], "N9": [7.15, 4.11, 5.3], "N10": [1.96, 6.48, 0.44], "N11": [10.13, 6.5, 1.86], "N12": [2.48, 6.41, 8.42], "N13": [0.32, 10.53, 9.38], "N14": [7.04, 9.57, 5.29], "N15": [10.69, 0.41, 7.08], "N16": [4.58, 2.88, 9.33], "N17": [0.65, 8.8, 1.21], "N18": [1.11, 5.06, 3.79], "N19": [4.57, 0.67, 7.57], "N20": [6.7, 1.43, 5.86], "N21": [6.26, 9.37, 9.93], "N22": [10.74, 10.15, 3.73], "N23": [9.74, 8.45, 8.15], "N24": [2.72, 9.41, 2.91], "N25": [6.81, 4.29, 10.28], "N26": [9.08, 0.67, 4.9], "N27": [0.22, 2.04, 4.36], "N28": [8.83, 8.58, 10.92], "N29": [4.14, 2.86, 6.56], "N30": [2.09, 1.67, 8.58], "N31": [4.63, 4.91, 4.65], "N32": [6.81, 4.12, 2.55], "N33": [9.22, 5.74, 6.67], "N34": [9.28, 2.9, 6.58], "N35": [4.42, 7.42, 1.33], "N36": [1.86, 0.17, 0.3], "N37": [9.03, 4.03, 0.93], "N38": [4.16, 11.0, 5.42], "N39": [3.83, 0.69, 2.48], "N40": [4.1, 5.25, 10.42], "N41": [7.07, 0.14, 3.15], "N42": [5.15, 9.08, 3.41], "N43": [2.75, 3.19, 3.56], "N44": [4.99, 5.14, 7.8], "O45": [4.12, 9.87, 0.55], "O46": [9.26, 8.27, 5.68], "O47": [2.71, 5.19, 6.16], "O48": [7.08, 1.91, 0.96], "O49": [8.5, 10.62, 9.13], "O50": [2.2, 10.32, 7.25], "O51": [0.53, 4.55, 7.42], "O52": [0.39, 3.21, 2.02], "O53": [0.66, 7.03, 6.59], "O54": [3.16, 6.91, 3.8], "O55": [2.4, 3.08, 10.89], "O56": [7.64, 10.5, 0.95], "O57": [7.62, 6.35, 1.67], "O58": [9.33, 3.99, 8.99], "O59": [6.92, 3.19, 7.84], "O60": [5.27, 2.46, 3.88], "O61": [7.24, 6.82, 5.12], "O62": [8.61, 6.26, 9.69], "O63": [4.64, 9.01, 7.33], "O64": [10.91, 2.27, 10.65], "O65": [2.31, 8.95, 9.78], "O66": [3.49, 5.1, 2.18], "Si67": [10.14, 1.57, 5.9], "Si68": [4.92, 8.69, 10.79], "Si69": [10.18, 0.81, 3.57], "Si70": [3.12, 10.66, 1.51], "Si71": [9.83, 4.28, 7.47], "Si72": [10.1, 2.67, 1.21], "Si73": [4.06, 10.4, 3.85], "Si74": [8.49, 4.71, 10.17], "Si75": [4.24, 4.56, 6.29], "Si76": [7.34, 8.14, 6.09], "Si77": [5.95, 3.99, 4.05], "Si78": [0.45, 7.12, 0.78], "Si79": [3.76, 2.05, 8.1], "Si80": [3.02, 5.13, 3.75], "Si81": [7.46, 0.29, 4.84], "Si82": [9.49, 7.61, 9.65], "Si83": [1.08, 3.31, 3.5], "Si84": [1.27, 9.93, 10.63], "Si85": [4.96, 1.43, 6.0], "Si86": [6.85, 9.4, 3.58], "Si87": [3.91, 3.59, 10.72], "Si88": [3.82, 10.33, 7.02], "Si89": [7.53, 2.85, 6.39], "Si90": [4.01, 2.37, 2.79], "Si91": [1.83, 7.37, 9.63], "Si92": [4.12, 6.09, 8.93], "Si93": [8.19, 5.49, 5.26], "Si94": [9.91, 10.19, 8.44], "Si95": [7.82, 0.76, 1.75], "Si96": [9.74, 8.76, 4.12], "Si97": [0.96, 9.08, 2.88], "Si98": [5.79, 8.5, 8.45], "Si99": [8.3, 4.97, 2.28], "Si100": [8.69, 7.56, 1.66], "Si101": [5.88, 3.93, 8.82], "Si102": [3.5, 6.02, 0.91], "Si103": [1.57, 5.78, 7.13], "Si104": [6.31, 3.32, 1.07], "Si105": [1.55, 1.88, 10.25], "Si106": [3.93, 7.98, 2.88], "Si107": [10.0, 7.32, 6.88], "Si108": [7.79, 9.88, 10.4], "Si109": [1.26, 0.34, 7.84], "Si110": [10.73, 6.05, 3.49]}}, "gap_in_hse06_ev": 4.78, "gap_in_r2scan_ev": 3.81, "levels": [{"charges": "+2/+1", "above_valence_edge_in_hse06_ev": -0.02, "below_conduction_edge_in_hse06_ev": 4.8, "above_valence_edge_in_r2scan_ev": -0.83, "notes_on_hse06": ["Here it lies below the valence edge, so charge +2 is at best metastable."]}, {"charges": "+1/0", "above_valence_edge_in_hse06_ev": 0.38, "below_conduction_edge_in_hse06_ev": 4.4, "above_valence_edge_in_r2scan_ev": -0.14}, {"charges": "+2/0", "above_valence_edge_in_hse06_ev": 0.18, "below_conduction_edge_in_hse06_ev": 4.6, "above_valence_edge_in_r2scan_ev": -0.48}], "vertical_levels": [{"from_charge": "+2", "to_charge": "+1", "above_valence_edge_in_hse06_ev": 3.55, "below_conduction_edge_in_hse06_ev": 1.23}, {"from_charge": "+1", "to_charge": "0", "above_valence_edge_in_hse06_ev": 1.85, "below_conduction_edge_in_hse06_ev": 2.93}], "u_by_charge_in_hse06_ev": {"+1": 0.4}, "states_in_hse06": [{"charge": "+2", "unpaired_electrons": 0, "carriers": "bound", "correction_included_in_hse06_ev": 1.12, "new_bonds_between_anions": ["N5–N23 at 1.47 Å"], "trapped_pairs": [{"what": "two holes, in a new bond", "mainly_on": [{"atom": "N5", "bonds": "N at 1.47, Si at 1.74, Si at 1.86 Å"}, {"atom": "N23", "bonds": "N at 1.47, Si at 1.81, Si at 1.89, Si at 2.20 Å"}]}], "other_minima": [{"uncorrected_energy_over_this_in_hse06_ev": 1.57, "unpaired_electrons": 0}], "unpaired_electrons_tried_in_either_method": [0], "starts": {"HSE06": 2, "r²SCAN": 16}, "largest_force_ev_per_angstrom": 0.023, "relaxed_positions_of_atoms_that_moved_over_0.15_angstrom": {"N1": [7.41, 8.1, 7.95], "N5": [0.13, 7.67, 9.39], "N10": [1.68, 6.52, 0.11], "N11": [10.05, 6.55, 1.66], "N12": [2.62, 6.57, 8.24], "N21": [6.16, 9.56, 9.95], "N23": [10.08, 8.12, 8.54], "N28": [8.51, 8.46, 10.8], "N35": [4.14, 7.47, 1.24], "O46": [9.36, 8.28, 5.88], "O48": [6.94, 1.81, 1.03], "O53": [0.79, 7.02, 6.48], "O56": [7.81, 10.51, 0.98], "O61": [7.3, 6.82, 5.41], "O62": [8.49, 6.11, 9.64], "O63": [4.9, 9.06, 7.26], "O65": [2.5, 9.04, 9.8], "O66": [3.12, 5.17, 2.06], "Si68": [4.79, 8.77, 10.78], "Si76": [7.6, 8.17, 6.24], "Si78": [0.19, 7.27, 0.43], "Si82": [8.5, 7.63, 9.29], "Si91": [1.87, 7.55, 9.38], "Si94": [10.01, 10.31, 8.55], "Si98": [5.84, 8.64, 8.53], "Si100": [8.54, 7.49, 1.59], "Si102": [3.2, 6.08, 0.78], "Si107": [10.16, 7.17, 6.91], "Si110": [10.68, 6.04, 3.33]}}, {"charge": "+1", "unpaired_electrons": 1, "carriers": "bound", "lowest_of_the_charges_tried_at_fermi_levels": "below 0.38 eV", "correction_included_in_hse06_ev": 0.27, "atoms_with_most_spin": [{"atom": "N43", "spin": 0.81, "bonds": "Si at 1.70, Si at 1.71 Å"}], "unpaired_electrons_tried_in_either_method": [1], "starts": {"HSE06": 6, "r²SCAN": 7}, "largest_force_ev_per_angstrom": 0.016, "relaxed_positions_of_atoms_that_moved_over_0.15_angstrom": {"N39": [3.96, 0.62, 2.4], "N43": [2.66, 2.9, 3.34], "O52": [0.28, 3.36, 2.04], "O54": [3.19, 7.05, 3.88], "O66": [3.37, 5.07, 2.34], "Si80": [3.01, 5.41, 3.91], "Si90": [4.11, 2.29, 2.68]}}, {"charge": "0", "unpaired_electrons": 0, "lowest_of_the_charges_tried_at_fermi_levels": "above 0.38 eV", "unpaired_electrons_tried_in_either_method": [0], "starts": {"HSE06": 2, "r²SCAN": 3}, "largest_force_ev_per_angstrom": 0.007}]}